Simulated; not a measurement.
{"formula": "LaFePdSi2", "space_group": "I-4m2", "property": "Bader charges", "method": {"name": "r²SCAN, with Bader's analysis of the density", "program": "our DFT code", "known_error": "In our tests on over 100 crystals, our DFT code's and VASP's mean charges of an element differed by 0.01 e in the median, and by about 0.3 e at most, in perchlorates, where our DFT code's match a calculation with all the electrons."}, "notes": ["A Bader charge is not an oxidation state: in a salt it's usually smaller, and in an alloy it also counts how the atoms share the space.", "Our own script averages the atoms' charges, and gives any maximum of the density on a bond between two like atoms of a non-metal or metalloid to those atoms.", "Electrons between the atoms, as in an electride, count as an atom's unless the density has a maximum there.", "The remaining notes are on the crystal's structure and ground state.", "r²SCAN puts the magnetic metals Cr, Fe and Co too low in energy beside many of their compounds, so one that has been made can seem unstable, most of all where that element is among its competing phases.", "r²SCAN can give a metal moments that are too large, or that the real one lacks, and can choose the wrong order."], "caution": "The crystal's structure or ground state is in some doubt; see the notes after the results.", "values": {"mean_charges_e": {"La": 1.54, "Fe": 0.16, "Pd": -0.95, "Si": -0.38}, "mean_basin_volumes_Å3": {"La": 20.6, "Fe": 13.8, "Pd": 19.5, "Si": 17.6}}, "structure": {"cell": {"a": 4.214, "c": 10.034}, "sites": [["La", "2a", 0, 0, 0], ["Fe", "2c", 0, 0.5, 0.25], ["Pd", "2d", 0, 0.5, 0.75], ["Si", "4e", 0, 0, 0.3753]], "relaxed_in": "r²SCAN", "starting_structure": "a calculated one from the Open Quantum Materials Database"}, "ground_state": {"method": "r²SCAN", "program": "our DFT code", "energy_above_hull_meV_per_atom": 49, "magnetic_order": "antiferromagnetic"}, "notes_on_the_results": {"notes": ["The remaining notes are on the crystal's structure and ground state.", "In its magnetic order, a distortion strains the crystal by up to 0.4%, which is averaged out in the structure that is given."]}, "run_times": {"this_property": ["Our DFT code, r²SCAN single point with Bader charges (10 atoms, 576 k-points, spin-polarised): 71 s on 16 vCPUs (AMD EPYC)."]}}